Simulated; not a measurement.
{"formula": "TaN", "space_group": "P-62m", "property": "dilute substitutional solute", "of": {"solute": "Cu"}, "method": {"name": "r²SCAN supercell, relaxed in a fixed cell and corrected for its strain", "program": "dft", "known_error": "In pure non-magnetic metals, plain r²SCAN missed 22 measured heats of solution by 0.13 eV on average and up to 0.5, 32 changes of volume by 0.6 Å³ and up to 3.8, with transition metals' the worst, and 18 bindings with a vacancy by 0.07 eV and up to 0.2, and all three heats at saturation were 0.3 to 0.7 eV too high; no compound was checked."}, "notes": ["One atom of Cu took the place of one of Ta or N in a supercell of 72 atoms that repeats every 10.2 Å, and the atoms were relaxed in the fixed cell. Each of three unlike sites was calculated.", "No site between the atoms was calculated. Each relaxation kept its starting symmetry, so a lower form with less would have been missed. Zero-point motion and the entropy of vibrations are left out.", "An element's sites are numbered in the order in which the structure lists them.", "The values leave out spin–orbit coupling."], "values": {"heat_of_solution_from_its_element_eV": null, "heat_of_solution_at_saturation_eV": null, "change_of_volume_Å3_per_solute_atom": null}, "structure": {"cell": {"a": 5.201, "c": 2.908}, "sites": [["Ta", "1a", 0, 0, 0], ["Ta", "2d", "1/3", "2/3", 0.5], ["N", "3f", 0.3923, 0, 0]], "relaxed_in": "r²SCAN", "starting_structure": "a measured one from the Crystallography Open Database"}, "ground_state": {"method": "r²SCAN", "program": "dft", "energy_above_hull_meV_per_atom": 0, "magnetic_order": "none"}, "notes_on_the_results": {"notes": ["With the Cu on Ta2, a check fails. The electrons or holes that it frees crowd the bands of so small a supercell, which can make its energy far too high. So the numbers below are only as calculated, and none counts as a value.", "Its heat of solution on Ta1 is 2.14 eV, counted from fcc Cu (space group Fm-3m). That is for the growth of the host that favours the solute most, with a chemical potential, counted from the element at 0 K, of −1.69 eV for Ta, in equilibrium with N₂ gas at 1000 K and 1 bar. It would be 2.60 eV on Ta2 and 5.28 eV on N, in the growth that favours each. None of the compounds of Cu that were calculated would form first in that growth, so the heat at saturation is the same. The higher that is, the less dissolves.", "Relaxing moves the nearest atoms: 3 N by under 0.01 Å on average. By the cell's stress and the host's bulk modulus, each atom of Cu would shrink the crystal by 1.8 Å³, or 16% of a mean atom's volume. The Cu has next to no moment."]}, "run_times": {"this_property": ["Choice of a supercell: 3 s on 16 vCPUs (Intel Xeon).", "r²SCAN single point, 3 runs (6 atoms, 2,592 k-points): 24 to 29 s each on 4 vCPUs (AMD EPYC), summing to 80 s.", "r²SCAN single point, 6 runs (72 atoms): from 71 s (3×3×3 k-mesh, spin-polarised) to 4.5 min (6×6×6 k-mesh) on 16 vCPUs (AMD EPYC), summing to 15 min.", "r²SCAN relaxation in a fixed cell, 6 runs (72 atoms, 3×3×3 k-mesh): from 45 s (4 steps) to 89 s (7 steps) on 16 vCPUs (AMD EPYC), summing to 5.5 min.", "Together these used 5.5 vCPU-hours.", "Its runs, timed or not, include those on the perfect crystal, but not any shared ones behind its elements' energies and its competing phases."]}}